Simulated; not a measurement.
{"formula": "NaAcAu2P2", "space_group": "P-3m1", "property": "band gap", "method": {"name": "HSE06, without phonons or spin–orbit coupling, but for the values that name the coupling", "program": "dft", "known_error": "In our tests HSE06 closed several narrow gaps, of up to 0.3 eV, and an optical one of 0.75 eV. A zero can also be false where the real crystal has a lower symmetry."}, "structure": {"cell": {"a": 4.342, "c": 8.162}, "sites": [["Na", "1a", 0, 0, 0], ["Ac", "1b", 0, 0, 0.5], ["Au", "2d", "1/3", "2/3", 0.2306], ["P", "2d", "1/3", "2/3", 0.7446]], "relaxed_in": "r²SCAN", "starting_structure": "a calculated one from the Alexandria database"}, "values": {"band_gap_eV": 0.0, "band_gap_with_spin_orbit_eV": 0.0}, "ground_state": {"method": "r²SCAN", "program": "dft", "energy_above_hull_meV_per_atom": 0, "band_gap_eV": 0.0, "band_gap_with_spin_orbit_eV": 0.0, "magnetic_order": "none"}, "notes_on_the_results": {"notes": ["The valence and conduction bands overlap, by at least 0.28 eV.", "When HSE06 is made self-consistent with spin–orbit coupling, any gap is still under 0.05 eV."]}, "run_times": {"this_property": ["HSE06 single point with band energies (6 atoms, 144 k-points, bands at 3 k-points): 12 s on 16 vCPUs (AMD EPYC).", "HSE06+SOC single point (6 atoms, 144 k-points): 55 min on 32 vCPUs (Intel Xeon).", "Together these used 29 vCPU-hours."]}}